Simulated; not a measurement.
{"material": "A free film of polar orthorhombic (Pca2₁) Hf0.5Zr0.5O2 with (100) faces, 4 layers of cations thick, at its crystal's own lattice, with 2 × (H2O taken up) on each face of the cell", "series": ["A free film of polar orthorhombic (Pca2₁) Hf0.5Zr0.5O2 with (100) faces, 4 layers of cations thick, at its crystal's own lattice, with both faces ended alike. What changes is the ending.", "A free film of polar orthorhombic (Pca2₁) Hf0.5Zr0.5O2 with (100) faces, at its crystal's own lattice, with 2 × (H2O taken up) on each face of the cell. What changes is the thickness.", "A free film of a compound in the phase polar orthorhombic (Pca2₁) with (100) faces, 4 layers of cations thick, at its crystal's own lattice, with 2 × (H2O taken up) on each face of the cell. What changes is the compound.", "A free film of Hf0.5Zr0.5O2 with faces that come from the fluorite cube's {100}, 4 layers of cations thick, at its crystal's own lattice, with 2 × (H2O taken up) on each face of the cell. What changes is the phase and its face."], "method": "Plane-wave PAW DFT in VASP 6.6.1, with static nuclei and a 600 eV cutoff, on a neutral periodic film of Zr4Hf4O20H8 with 14 Å of vacuum and a dipole correction. It was cut from the crystal's r²SCAN+rVV10 structure (indexed on a cell of 5.248, 5.039 and 5.061 Å at 90.0°, 90.2° and 90.0°), with a face of 5.039 × 5.061 Å at 90.0°. Hf and Zr fill alternate planes, which cross the film. Energies are on a 2×2 k-mesh that is shifted off Γ. Levels are on a 2×2 one with Γ, which can miss a band's edge, and so are HSE06's energies, as differences from r²SCAN+rVV10's. One-shot HSE06 is HSE06's energy and levels on r²SCAN+rVV10's orbitals, without self-consistency. There is no vibrational energy, substrate or electrode. The learned potential PET-MAD, with an electrostatic term of ours, relaxed 1112 arrangements of a face on 1 cut of the crystal, with the inside held, and then 48 whole films. It also relaxed 4 starts made from the forms that like films take at another thickness or strain, in a smaller cell or in a like compound, or from its own with Hf and Zr exchanged. This film comes from such a start. With steps from PET-MAD, r²SCAN+rVV10 relaxed 4 structures, and this is the lowest that keeps the phase. The others ended +0.08, +0.11 and +0.12 eV from it. No larger cell was searched, and no other phase unless this film or a like one fell into it. Every atom was free, with no symmetry. The other functionals' values are single points on that structure and on its crystal's. By our own marks, a film keeps its phase if at most a twentieth of its middle layers' bonds break, as few are new, and as vectors they lie within 0.35 Å of the crystal's on average. A bond that moves by over 1.2 Å counts as broken.", "known_errors": ["r²SCAN+rVV10's adsorption energies of water, with no vibrations, against 10 heats measured on oxides' powders: 39% off on average (our mark is 25%), and 10 are too large in size; the changes between them are 59% off (mark 50%), and 26 of 33 go the right way. This missed our marks.", "r²SCAN+rVV10's adsorption energies of water and ammonia, with no vibrations, against 6 from thermal desorption off single faces of TiO2 and MgO: 24% off on average (our mark is 25%), and 5 are too large in size; the changes between them are 40% off (mark 50%), and 6 of 6 go the right way. This met our marks.", "r²SCAN+rVV10's surface energies with water, against 7 measured on powders: 62% off on average (our mark is 25%), and 0 are too large in size; the changes between them are 92% off (mark 50%), and 13 of 17 go the right way. This missed our marks.", "The crystals' ionisation energies in HSE06, one-shot or self-consistent, against 9 from photoemission on oxides and GaN: 7% off on average (our mark is 10%), and 3 are too large in size; the changes between them are 71% off (mark 50%), and 24 of 27 go the right way. This missed our marks.", "A search with twice the effort, from another seed, found a lower form, by over 0.02 J/m², in 3 of 34 films with an ending or moved ions that keep their phase. The largest gain was 0.09 J/m², or 8% of their mean surface energy.", "The records give the forms so found, but a film with no such start may have missed as much.", "With hydrogen on the faces, the levels depend on which of several nearly tied arrangements is lowest. In 33 of our first 94 watered films with several forms, those within 0.1 eV of each other differed by over 0.5 eV in the vacuum's step, and by up to 1.9 eV, or 30% of an ionisation energy.", "In PBEsol, Quantum ESPRESSO's energies for each area differ from VASP's by 1.1% on average, in 82 of our bare films.", "On average over the 306 of our bare Hf0.5Zr0.5O2 films that had both, one-shot HSE06 differs from self-consistent HSE06 by 0.2% in the energy for each area, +0.05 eV (+0.6%) in the ionisation energy and +0.13 eV (+2.4%) in the gap."], "doubts": ["Some of these results are doubtful; see the notes after them."], "thickness_at_the_crystal's_density_nm": 1.05, "r²SCAN+rVV10_phase": "Of the 42 bonds that its middle has as cut, it has broken 0, and it has made 0 new. As vectors they lie 0.06 Å from the crystal's. The coordination there is 6.6. So it keeps its phase.", "energies": {"about": "The film's energy over that of its crystal and the gases, for the area of its two faces, so it's their mean. The cell takes up 4 H2O, as free molecules at 0 K.", "surface_energy_J_per_m2": {"r²SCAN+rVV10": -0.072, "r²SCAN": -0.117, "PBEsol": -0.184, "LDA": -0.477, "one-shot HSE06": 0.008, "HSE06": 0.002}, "the_compound's_usual_phase": "monoclinic (P2₁/c)", "the_film's_energy_over_that_phase's_crystal_and_the_gases_meV_per_cation": {"r²SCAN+rVV10": 9.9, "r²SCAN": 8.0, "PBEsol": -17.9, "LDA": -146.6, "one-shot HSE06": 69.2, "HSE06": 67.5}, "its_own_crystal's_part_of_that_meV_per_cation": {"r²SCAN+rVV10": 38.7, "r²SCAN": 54.6, "PBEsol": 55.2, "LDA": 43.3, "one-shot HSE06": 66.1, "HSE06": 66.5}, "coverage": "7.84 × (H2O taken up) per nm²", "energy_of_the_change_from_the_bare_film_eV": {"for": "each (H2O taken up)", "r²SCAN+rVV10": -1.512, "r²SCAN": -1.334, "PBEsol": -1.346, "LDA": -1.804, "one-shot HSE06": -1.116, "HSE06": -1.119, "methods_agree_on_the_sign": "yes"}}, "r²SCAN+rVV10_stress": {"about": "The film's stress beyond its crystal's, as the mean of its two faces. It's positive where a face would shrink, and x is along the cell's first axis.", "surface_stress_N_per_m": {"xx": 0.52, "yy": -1.18, "xy": -1.29}}, "r²SCAN+rVV10_polarisation": {"the_crystal's_bound_charge_by_formal_charges": "0.04 e on each face of the cell (3 μC/cm²), positive on the top", "cations'_mean_shift_against_the_anions_along_x_y_and_the_normal_A": {"in_the_crystal": [0.0, -0.288, 0.015], "in_the_film's_middle": [0.013, -0.276, 0.005]}, "about_that_shift": "The film's is the crystal's, plus the mean change in each middle cation's offset from the centre of the 8 anions that are its nearest in the unstrained crystal.", "that_shift_in_the_middle_along_the_crystal's_as_percent_of_it": 96}, "levels_eV": {"the_top's_vacuum_over_the_bottom's": {"r²SCAN+rVV10": -0.26, "r²SCAN": -0.26, "PBEsol": -0.25, "LDA": -0.24, "HSE06": -0.26}, "about_the_edges": "Against the vacuum beside each face. The film's own edges are its last filled and first empty levels, wherever in the film they lie. The crystal's edges are those of the bulk, placed by the mean potential at the middle layers' cations, so they leave out surface states and confinement.", "the_film's_own_edges": {"r²SCAN+rVV10": {"top": {"ionisation_energy": 6.22, "electron_affinity": 1.57}, "bottom": {"ionisation_energy": 6.48, "electron_affinity": 1.83}, "gap": 4.65}, "one-shot HSE06": {"top": {"ionisation_energy": 6.99, "electron_affinity": 1.1}, "bottom": {"ionisation_energy": 7.25, "electron_affinity": 1.36}, "gap": 5.89}, "HSE06": {"top": {"ionisation_energy": 6.95, "electron_affinity": 1.16}, "bottom": {"ionisation_energy": 7.22, "electron_affinity": 1.42}, "gap": 5.79}}, "the_crystal's_edges": {"r²SCAN+rVV10": {"top": {"ionisation_energy": 6.11, "electron_affinity": 1.63}, "bottom": {"ionisation_energy": 6.38, "electron_affinity": 1.89}, "gap": 4.49}, "one-shot HSE06": {"top": {"ionisation_energy": 6.86, "electron_affinity": 1.16}, "bottom": {"ionisation_energy": 7.13, "electron_affinity": 1.42}, "gap": 5.71}, "HSE06": {"top": {"ionisation_energy": 6.84, "electron_affinity": 1.23}, "bottom": {"ionisation_energy": 7.11, "electron_affinity": 1.49}, "gap": 5.62}}, "change_in_the_crystal's_ionisation_energy_from_the_bare_film_as_the_faces'_mean": {"r²SCAN+rVV10": -1.56, "one-shot HSE06": -1.55, "HSE06": -1.57, "methods_agree_on_the_sign": "yes"}}, "r²SCAN+rVV10_structure": {"about": "Coordinations are Hoppe's effective ones, with their weighted bond lengths. An anion's charge is Bader's, with its hydrogens'. A face's anions are those down to 1.2 Å under its outer layer of cations.", "space_group_within_0.05_A": "P1", "its_cut_leaves_two_like_faces": true, "the_crystal": {"coordination": 6.8, "bond_A": 2.139, "bader_charge_e": 2.67, "anions": ["4 O on 3 cations at 2.11 Å, -1.33 e", "4 O on 4 cations at 2.18 Å, -1.34 e"]}, "layers_of_cations_from_the_top": {"coordination": [6.5, 6.6, 6.6, 6.5], "bond_A": [2.134, 2.135, 2.135, 2.132], "bader_charge_e": [2.66, 2.67, 2.67, 2.66]}, "spacings_between_them_A": [2.649, 2.634, 2.65], "their_changes_from_the_crystal's_percent": [1.0, 0.4, 1.0], "each_face's_anions_and_any_foreign_ones_inside": {"top": ["1 O on 2 cations at 2.01 Å, -1.27 e", "1 O on 3 cations at 2.13 Å, -1.34 e", "2 OH on 2 cations at 2.20 Å, -0.70 e", "1 OH2 on 1 cation at 2.31 Å, +0.02 e"], "bottom": ["1 O on 2 cations at 2.01 Å, -1.26 e", "1 O on 3 cations at 2.13 Å, -1.34 e", "2 OH on 2 cations at 2.20 Å, -0.70 e", "1 OH2 on 1 cation at 2.34 Å, +0.01 e"]}, "cell_A": [[5.039, 0.0, 0.0], [0.0, 5.061, 0.0], [0.0, 0.0, 26.7]], "fractional_positions": {"H": "0.9951 0.9836 0.7382; 0.5226 0.5308 0.7260; 0.8469 0.2448 0.7201; 0.2228 0.7185 0.6829; 0.2187 0.2304 0.3171; 0.8449 0.7575 0.2796; 0.5265 0.0492 0.2750; 0.9836 0.4929 0.2618", "O": "0.0239 0.1620 0.7269; 0.5867 0.4233 0.6988; 0.4653 0.9190 0.6881; 0.0745 0.5913 0.6769; 0.9308 0.0869 0.6249; 0.4558 0.4706 0.6035; 0.4664 0.9776 0.5928; 0.9268 0.5825 0.5754; 0.0660 0.0835 0.5230; 0.5368 0.4704 0.5053; 0.5372 0.9743 0.4958; 0.0709 0.5819 0.4761; 0.9310 0.0894 0.4239; 0.4678 0.4775 0.4082; 0.4554 0.9785 0.3974; 0.9265 0.5906 0.3743; 0.0691 0.1059 0.3229; 0.4684 0.4314 0.3123; 0.5884 0.9402 0.3022; 0.0192 0.6721 0.2720", "Hf": "0.2756 0.2189 0.6554; 0.7346 0.2259 0.5558; 0.2683 0.2233 0.4572; 0.7210 0.2330 0.3587", "Zr": "0.7219 0.7266 0.6422; 0.2654 0.7218 0.5433; 0.7375 0.7294 0.4446; 0.2735 0.7258 0.3446"}}, "notes_on_the_results": {"doubts": ["The bare film that its change counts from is only metastable, 0.03 J/m² over one that has left the phase, in r²SCAN+rVV10."]}, "run_times": ["a crystal's r²SCAN+rVV10 relaxation in VASP, with steps from PET-MAD, 2 runs (12 atoms): 255 to 281 s each on 16 vCPUs (AMD EPYC, Intel Xeon).", "a search of the faces with the learned potential PET-MAD, 5 runs (24 to 36 atoms): 161 to 612 s each on 16 vCPUs (AMD EPYC).", "a film's r²SCAN+rVV10 relaxation in VASP, with steps from PET-MAD, 6 runs (24 to 36 atoms): 326 to 1,350 s each on 16 vCPUs (AMD EPYC).", "relaxations with the learned potential PET-MAD, 4 runs (24 to 36 atoms): 27 to 56 s each on 8 vCPUs (AMD EPYC, Intel Xeon).", "a film's single points in VASP, in r²SCAN+rVV10, r²SCAN, PBEsol and the LDA, with Bader's charges by critic2, 2 runs (24 to 36 atoms): 281 to 419 s each on 16 vCPUs (AMD EPYC).", "a film's one-shot HSE06 single point in VASP, after one in r²SCAN+rVV10, 2 runs (24 to 36 atoms): 230 to 239 s each on 16 vCPUs (Intel Xeon).", "a film's HSE06 single point in VASP, after one in r²SCAN+rVV10, 2 runs (24 to 36 atoms): 1,274 to 1,722 s each on 16 vCPUs (AMD EPYC).", "a crystal's single points in VASP, in r²SCAN+rVV10, r²SCAN, PBEsol and the LDA, with Bader's charges by critic2 (12 atoms): 170 s on 8 vCPUs (AMD EPYC).", "a crystal's one-shot HSE06 single point in VASP, after one in r²SCAN+rVV10, 3 runs (12 atoms): 130 to 210 s each on 8 vCPUs (AMD EPYC).", "a crystal's HSE06 single point in VASP, after one in r²SCAN+rVV10 (12 atoms): 836 s on 16 vCPUs (AMD EPYC).", "a crystal's single points in VASP, in r²SCAN+rVV10, r²SCAN, PBEsol and the LDA, with Bader's charges by critic2, 2 runs (12 atoms): 169 to 322 s each on 16 vCPUs (AMD EPYC).", "a crystal's HSE06 single point in VASP, after one in r²SCAN+rVV10, 2 runs (12 atoms): 929 to 1,161 s each on 32 vCPUs (AMD EPYC).", "a molecule's r²SCAN+rVV10 relaxation in VASP, and its single points in the other functionals (3 atoms): 457 s on 16 vCPUs (AMD EPYC)."]}